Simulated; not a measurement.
{"material": "amorphous Zn₄₇Sn₃₇Ga₁₆ oxide", "family": "amorphous oxide semiconductors", "design": {"base": "Zn", "second": "Sn", "second_percent": 37, "third": "Ga", "third_percent": 16, "fourth": null, "fourth_percent": 0}, "nominal_atomic_percent": {"Ga": 6.53, "O": 59.18, "Sn": 15.1, "Zn": 19.18}, "method": "One cell of this glass, which learned potentials quenched from the melt and DFT then relaxed. One cell's values scatter about the glass's. Springs kept the hot anions from pairing. So fast a quench leaves more disorder than a real glass has, and the composition may really crystallise or unmix. VASP then calculated the cells in r²SCAN+rVV10 at one k-point, without spin. A cell counts as relaxed if no force is over 0.15 eV/Å. A learned potential proposes how the ions follow a strain or a field, and directions in which it slides are pinned. That can leave one cell's modulus a fifth too high. The moduli are Voigt's averages, an upper bound. Neighbours are counted within 1.32 times the cation's usual distance to its three nearest anions, and their means are over the cations. The mean bond length averages each kind of bond's median. The formation energy is from the elements' crystals and molecules, whose runs had their own cutoff and k-meshes, with no correction. The electrons' responses are plain r²SCAN's. ε∞ is from our DFT code, by perturbation theory on a 3×3×3 mesh, with the cells as VASP had relaxed them. The ions' part of κ is VASP's, with Born charges from a finite field at one k-point. The spectrum is VASP's, of independent electrons on a 3×3×3 mesh, with the empty bands raised by HSE06's shift. Tauc's line is fitted where α is 30,000 to 200,000 per cm, and no gap is given where it ends well below the cells' lowest transitions. The index is at 633 nm, from our DFT code's ε∞, with that spectrum's dispersion.", "check_against_measurements": {"summary": "Against measurements on dense films and bulk glasses of oxides and oxynitrides, this method's mean error, and its root-mean-square error in a change, were: density 1% low and 5% (45 cases); Young's modulus 18% low and 21% (29 cases); index 1% high and 3% (34 cases); dielectric constant κ 3% low and 37% (76 cases); Tauc gap 13% low and 23% (31 cases, and 1 with no value). Over amorphous materials of all sorts, they were 1% high and 2% for 50 bond lengths, and 1% high and 13% for 53 coordination numbers. No formation energy or thermal conductivity was compared. Those cases had ε∞ from VASP's finite field at one k-point, so the index and κ with our DFT code's ε∞ haven't been compared with measurements.", "properties": {"density": {"bar": "met", "least_change_taken_as_resolved": "12%"}, "Young's modulus": {"bar": "missed, with an error in a change of 21% (23% among films), against a bar of 11% and 64% for predicting no change", "least_change_taken_as_resolved": "26%"}, "refractive index": {"bar": "missed, with an error in a change of 4.1% among films, against a bar of 3.5% and 19% for predicting no change", "least_change_taken_as_resolved": "7%"}, "dielectric constant κ": {"bar": "missed, with an error in a change of 37% (45% among films), against a bar of 15% and 90% for predicting no change", "least_change_taken_as_resolved": "57%"}, "mean bond length": {"bar": "missed, with an error in a change of 2.7% among films, against a bar of 2% and 22% for predicting no change", "least_change_taken_as_resolved": "4%"}, "mean coordination number": {"bar": "missed, with an error in a change of 13% (15% among films), against a bar of 10% and 69% for predicting no change", "least_change_taken_as_resolved": "17%"}}}, "atoms_in_the_cell": {"Ga": 6, "O": 58, "Sn": 15, "Zn": 19}, "density_g_per_cm3": 6.03, "youngs_modulus_gpa": 116.277, "mean_coordination": 4.975, "mean_bond_length_angstrom": 2.014, "formation_energy_ev_per_atom": -1.723, "static_dielectric_constant": 13.954, "refractive_index": 2.105, "bulk_modulus_gpa": 120.211, "shear_modulus_gpa": 43.426, "electronic_dielectric_constant": 4.196, "hse06_gap_between_levels_at_gamma_ev": 2.284, "failures": [], "structure_from_the_learned_potential": {"cubic_cell_side_angstrom": 10.661, "positions_angstrom": {"Ga": [[3.388, 9.017, 0.101], [5.038, 6.161, 3.753], [2.606, 3.93, 9.003], [8.582, 9.73, 2.907], [0.873, 1.598, 8.223], [10.167, 7.812, 8.041]], "O": [[7.096, 2.525, 5.517], [5.458, 0.643, 5.099], [10.536, 0.803, 9.767], [4.139, 4.035, 10.079], [7.707, 3.135, 2.887], [2.818, 8.528, 6.206], [6.141, 6.952, 2.319], [1.635, 5.023, 10.104], [4.316, 7.873, 9.637], [3.951, 5.695, 5.382], [2.122, 2.175, 9.538], [4.991, 1.466, 10.118], [9.91, 0.049, 1.905], [8.332, 5.461, 1.304], [7.72, 10.064, 6.522], [6.07, 7.489, 7.271], [10.017, 1.594, 7.109], [9.064, 4.287, 6.757], [3.391, 10.075, 3.994], [0.008, 6.358, 1.513], [2.977, 2.453, 4.555], [7.859, 1.307, 0.567], [2.171, 7.766, 0.595], [7.179, 7.0, 9.95], [0.512, 0.275, 4.677], [6.812, 10.41, 2.622], [1.404, 7.497, 8.16], [8.699, 0.637, 4.16], [6.459, 4.678, 8.002], [9.672, 8.695, 9.643], [4.569, 9.76, 1.243], [10.631, 9.262, 6.879], [1.802, 1.256, 2.092], [1.552, 3.336, 7.391], [4.642, 2.288, 7.524], [7.176, 1.879, 8.451], [5.106, 10.123, 7.555], [5.659, 8.476, 4.693], [6.696, 6.017, 4.935], [3.657, 7.354, 3.132], [9.041, 3.596, 9.756], [1.766, 5.085, 2.962], [6.974, 9.929, 9.989], [4.673, 4.566, 2.892], [2.224, 0.606, 7.276], [2.468, 10.166, 9.728], [6.446, 3.895, 0.295], [0.011, 3.176, 4.22], [0.834, 5.826, 5.753], [8.889, 7.172, 6.741], [5.178, 1.763, 2.282], [8.572, 8.312, 4.166], [10.213, 3.083, 1.607], [0.77, 7.963, 3.748], [9.694, 6.223, 9.132], [8.549, 8.702, 1.308], [3.389, 5.548, 7.996], [9.214, 5.543, 4.046]], "Sn": [[0.073, 1.492, 3.101], [5.702, 3.187, 9.134], [4.394, 9.648, 5.66], [9.599, 0.041, 5.947], [9.118, 7.09, 0.242], [1.843, 7.001, 2.378], [10.484, 4.676, 2.797], [6.083, 8.441, 9.005], [7.306, 7.983, 5.748], [6.78, 1.58, 3.73], [9.08, 10.378, 10.628], [6.31, 1.109, 6.854], [8.264, 3.292, 0.943], [6.0, 0.448, 0.808], [2.445, 6.549, 6.543]], "Zn": [[7.846, 6.528, 3.097], [3.137, 4.2, 4.009], [0.205, 3.961, 6.063], [8.182, 5.589, 8.005], [10.169, 7.058, 4.978], [4.698, 3.52, 1.31], [8.76, 2.827, 7.972], [7.88, 4.329, 5.17], [2.531, 6.655, 9.61], [3.435, 1.187, 3.19], [5.107, 8.714, 2.76], [2.962, 2.24, 6.373], [3.656, 0.844, 8.807], [6.373, 5.876, 0.691], [10.583, 4.571, 9.856], [5.214, 5.601, 6.923], [1.499, 0.929, 0.26], [1.669, 9.432, 4.476], [1.805, 9.45, 7.848]]}}, "structure_relaxed_by_dft": {"cubic_cell_side_angstrom": 10.636, "positions_angstrom": {"Ga": [[3.361, 9.008, 0.097], [5.026, 6.167, 3.745], [2.607, 3.924, 8.982], [8.559, 9.702, 2.901], [0.884, 1.586, 8.186], [10.149, 7.78, 8.024]], "O": [[7.067, 2.53, 5.504], [5.437, 0.65, 5.083], [10.51, 0.799, 9.728], [4.14, 4.047, 10.071], [7.709, 3.131, 2.893], [2.807, 8.499, 6.185], [6.125, 6.959, 2.311], [1.643, 5.005, 10.112], [4.302, 7.843, 9.631], [3.932, 5.686, 5.361], [2.141, 2.162, 9.508], [4.978, 1.467, 10.087], [9.903, 0.039, 1.896], [8.306, 5.443, 1.303], [7.694, 10.037, 6.512], [6.031, 7.479, 7.257], [9.99, 1.577, 7.083], [9.041, 4.272, 6.732], [3.386, 10.044, 3.968], [0.001, 6.339, 1.504], [2.962, 2.445, 4.529], [7.85, 1.301, 0.585], [2.131, 7.771, 0.593], [7.165, 6.975, 9.933], [0.512, 0.274, 4.664], [6.783, 10.376, 2.617], [1.407, 7.462, 8.148], [8.669, 0.637, 4.148], [6.447, 4.675, 7.992], [9.652, 8.677, 9.619], [4.545, 9.76, 1.232], [10.61, 9.226, 6.841], [1.812, 1.252, 2.077], [1.546, 3.328, 7.371], [4.637, 2.306, 7.498], [7.162, 1.868, 8.437], [5.081, 10.116, 7.548], [5.632, 8.46, 4.691], [6.672, 6.012, 4.936], [3.635, 7.343, 3.104], [9.027, 3.573, 9.732], [1.77, 5.076, 2.95], [6.959, 9.908, 9.964], [4.687, 4.552, 2.897], [2.239, 0.596, 7.227], [2.446, 10.144, 9.675], [6.439, 3.874, 0.296], [0.017, 3.162, 4.213], [0.823, 5.81, 5.745], [8.849, 7.154, 6.739], [5.177, 1.775, 2.278], [8.549, 8.298, 4.173], [10.202, 3.069, 1.601], [0.748, 7.95, 3.743], [9.684, 6.194, 9.112], [8.53, 8.673, 1.305], [3.389, 5.517, 7.977], [9.19, 5.531, 4.037]], "Sn": [[0.089, 1.485, 3.089], [5.695, 3.187, 9.117], [4.369, 9.641, 5.651], [9.572, 0.03, 5.922], [9.095, 7.065, 0.24], [1.818, 6.996, 2.37], [10.465, 4.661, 2.798], [6.073, 8.407, 8.999], [7.276, 7.971, 5.745], [6.765, 1.577, 3.721], [9.063, 10.354, 10.604], [6.293, 1.114, 6.838], [8.254, 3.287, 0.944], [5.986, 0.457, 0.805], [2.436, 6.524, 6.535]], "Zn": [[7.826, 6.519, 3.087], [3.133, 4.202, 4.011], [0.203, 3.94, 6.048], [8.175, 5.561, 7.983], [10.133, 7.052, 4.987], [4.67, 3.53, 1.306], [8.745, 2.813, 7.948], [7.867, 4.319, 5.139], [2.538, 6.634, 9.609], [3.442, 1.181, 3.168], [5.078, 8.721, 2.76], [2.974, 2.247, 6.346], [3.666, 0.825, 8.769], [6.343, 5.856, 0.699], [10.566, 4.554, 9.852], [5.217, 5.576, 6.88], [1.492, 0.94, 0.25], [1.665, 9.4, 4.492], [1.799, 9.417, 7.825]]}}, "run_times": ["r²SCAN response to a field in our DFT code, 4 runs (98 to 103 atoms): 28 to 36 s each on one H100."]}